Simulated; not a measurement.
{"formula": "KNiIO6", "space_group": "P312", "property": "Seebeck coefficient against doping and temperature", "of": {"carriers": "holes"}, "method": {"name": "Boltzmann equation at a constant relaxation time, on HSE06's bands with spin–orbit coupling", "program": "The DFT code and BoltzTraP2 26.3.1", "known_error": "In our only tests with gaps over 1 eV in r²SCAN, on three oxides and TiCoSb, whose gaps reach 2.2 eV, it fell short of all 14 measured coefficients, typically by a third. Our tests had bands that were fitted to HSE06's levels at fewer k-points."}, "notes": ["Each mass is that of one parabolic band with as many holes and the same conductivity or Seebeck coefficient.", "The values without an axis are for grains of all orientations side by side.", "While one sign of carrier conducts, the coefficient depends on how the relaxation time changes with energy, and not on its length. The second set of values has scattering in proportion to the density of states, which in doped crystals missed measurements by more, nearly always falling short, and sometimes had the wrong sign.", "Doping only moves the Fermi level in the static crystal's bands, which is crude at 10²¹ per cm³. Phonon drag and polarons are left out, and whether the crystal can be so doped or so heated isn't calculated.", "The remaining notes are on the crystal's structure and ground state.", "The gap in r²SCAN is typically 20 to 30% too narrow, by our tests."], "caution": "Some of these results are doubtful; see the notes after them.", "values": {"net_doping_per_cm3": [1e+18, 1e+19, 1e+20, 1e+21], "seebeck_coefficient_microvolt_per_K": {"300 K": [828, 630, 433, 243], "600 K": [895, 696, 498, 300], "900 K": [916, 717, 519, 319]}, "seebeck_coefficient_with_scattering_by_density_of_states_microvolt_per_K": {"300 K": [772, 574, 379, 213], "600 K": [898, 700, 502, 308], "900 K": [921, 723, 524, 325]}, "seebeck_coefficient_by_axis_microvolt_per_K": {"a": {"300 K": [838, 640, 443, 252], "600 K": [899, 701, 502, 304], "900 K": [918, 720, 521, 321]}, "c": {"300 K": [765, 566, 369, 177], "600 K": [846, 647, 449, 254], "900 K": [886, 687, 489, 292]}}, "conductivity_over_relaxation_time_1e18_per_ohm_m_s": {"300 K": [0.0016, 0.016, 0.16, 1.5], "600 K": [0.0014, 0.014, 0.14, 1.4], "900 K": [0.0014, 0.014, 0.14, 1.3]}, "conductivity_over_relaxation_time_by_axis_1e18_per_ohm_m_s": {"a": {"300 K": [0.0021, 0.021, 0.21, 2.0], "600 K": [0.002, 0.02, 0.2, 2.0], "900 K": [0.0019, 0.019, 0.19, 1.9]}, "c": {"300 K": [0.00066, 0.0066, 0.064, 0.54], "600 K": [0.00036, 0.0036, 0.036, 0.33], "900 K": [0.00028, 0.0028, 0.028, 0.27]}}, "fermi_level_below_the_valence_band_top_eV": {"300 K": [-0.18, -0.12, -0.06, 0.0], "600 K": [-0.42, -0.3, -0.18, -0.06], "900 K": [-0.67, -0.49, -0.31, -0.13]}, "conductivity_mass_in_electron_masses": {"300 K": [17, 17, 18, 19], "600 K": [20, 20, 20, 20], "900 K": [21, 21, 21, 21]}, "seebeck_mass_in_electron_masses": {"300 K": [13, 13, 13, 14], "600 K": [11, 11, 11, 11], "900 K": [8.8, 8.8, 8.7, 8.5]}, "highest_power_factor_over_relaxation_time_1e10_W_per_m_K2_s": {"300 K": 9.0, "600 K": 13, "900 K": 14}, "doping_at_that_power_factor_per_cm3": {"300 K": 1e+21, "600 K": 1e+21, "900 K": 1e+21}, "seebeck_coefficient_at_that_power_factor_microvolt_per_K": {"300 K": 243, "600 K": 300, "900 K": 319}, "gap_of_these_bands_eV": 3.25}, "structure": {"cell": {"a": 4.954, "c": 6.076}, "sites": [["K", "1a", 0, 0, 0], ["Ni", "1d", "1/3", "2/3", 0.5], ["I", "1f", "2/3", "1/3", 0.5], ["O", "6l", 0.0028, 0.3769, 0.6733]], "relaxed_in": "r²SCAN", "starting_structure": "a calculated one from the Materials Project"}, "ground_state": {"method": "r²SCAN", "program": "dft", "energy_above_hull_meV_per_atom": 0, "magnetic_order": "none"}, "notes_on_the_results": {"notes": ["The holes are so heavy that they may hop rather than move in bands, which the calculation assumes.", "HSE06's levels were calculated at every k-point. A rough fit to them, from r²SCAN's bands, served only to choose the first of those k-points.", "The bands have a gap of 3.25 eV, against a gap of 1.74 eV in r²SCAN with spin–orbit coupling.", "Within 0.3 eV of their top, the valence bands have maxima at a point near k = (0.33, 0.33, 0.02) (2 valleys, in one spin–orbit branch), at M (3 valleys, in one spin–orbit branch, 0.05 eV lower), at a point near k = (0.33, 0.33, 0.25) (2 valleys, 0.09 eV lower) and at Γ (one valley, 0.27 eV lower). Here k is in the reciprocal axes of the conventional cell. Valleys with a barrier of under 15 meV between them count as one. Where the coupling parts the spins, a valley that is named for a point may lie beside it. Where two bands cross, the interpolation can make the crossing look like a valley.", "The sums count the calculated bands' states within 1.2 eV of the band edges, with BoltzTraP2's limit on the Fermi function's argument (fd._FD_XMAX) set to 60. For the second set, our script finds the mean squared velocity at each energy in bins of 0.005 meV, on up to eight randomly shifted k-meshes.", "BoltzTraP2 interpolated the bands from 97 k-points that symmetry leaves distinct, and misses further points near the edges by about 1 meV. As a check, the sums were repeated with those further points in the interpolation, with other random shifts. That changes the given tables of Seebeck coefficients and conductivities by 1% or less, with a coefficient's size taken as at least 86 μV/K and at most 500.", "The highest power factor is sought among the dopings of 10¹⁷ to 10²¹ per cm³ that give the coefficient the carriers' own sign, and leave the Fermi level within 0.5 eV of the gap. At 300, 600 and 900 K it is still rising at one of those limits."]}, "run_times": {"this_property": ["r²SCAN+SOC single point with band energies, 3 runs (9 atoms, 81 k-points): from 12 s to 25 s (both of those: bands at 40 k-points) on 16 vCPUs (Intel Xeon), summing to 50 s.", "r²SCAN+SOC single point with band energies (9 atoms, 81 k-points, bands at 9 k-points): 18 s on 4 vCPUs (Intel Xeon).", "Gaussian-process model of a hybrid's correction to the bands, 4 runs: 1 to 3 s each on 4 vCPUs (AMD EPYC), summing to 7 s.", "HSE06+SOC single point with band energies, 3 runs (9 atoms, 48 k-points, light settings): from 58 s (bands at 18 k-points) to 2.1 min (bands at 15 k-points) on 16 vCPUs, summing to 5.1 min.", "HSE06+SOC single point with band energies, 2 runs (9 atoms, 48 k-points, light settings): 1.7 min (bands at 3 k-points) and 16 min (bands at 122 k-points) on 16 vCPUs (Intel Xeon).", "BoltzTraP2, band interpolation and Boltzmann transport, 2 runs (9 atoms, 20 bands): 27 s (125 irreducible k-points) and 35 s (97 irreducible k-points) on 4 vCPUs (AMD EPYC).", "BoltzTraP2, band interpolation and search for valleys (9 atoms, 20 bands, 97 irreducible k-points): 3 s on 4 vCPUs (AMD EPYC).", "Together these used 6.4 vCPU-hours."]}}